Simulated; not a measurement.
{"material": "amorphous Si₆₄Mg₃₆ oxynitride with 63% N", "family": "silicate glasses and oxynitrides", "design": {"base": "Si", "second": "Mg", "second_percent": 36, "third": null, "third_percent": 0, "fourth": null, "fourth_percent": 0, "nitrogen": 63}, "nominal_atomic_percent": {"Mg": 16.02, "N": 34.96, "O": 20.53, "Si": 28.48}, "method": "One cell of this glass, which learned potentials quenched from the melt and DFT then relaxed. One cell's values scatter about the glass's. Springs kept the hot anions from pairing. So fast a quench leaves more disorder than a real glass has, and the composition may really crystallise or unmix. VASP then calculated the cells in r²SCAN+rVV10 at one k-point, without spin. A learned potential proposes how the ions follow a strain or a field, and directions in which it slides are pinned. That can leave one cell's modulus a fifth too high. The moduli are Voigt's averages, an upper bound. Neighbours are counted within 1.32 times the cation's usual distance to its three nearest anions, and their means are over the cations. The mean bond length averages each kind of bond's median. The formation energy is from the elements' crystals and molecules, with no correction. The electrons' responses are plain r²SCAN's. The spectrum is of independent electrons on a finer mesh, with the empty bands raised by HSE06's shift. Tauc's line is fitted where α is 30,000 to 200,000 per cm, and no gap is given where it ends well below the cells' lowest transitions. The index is at 633 nm, from ε∞ in a finite field, with that spectrum's dispersion.", "check_against_measurements": {"summary": "Against measurements on dense films and bulk glasses of oxides and oxynitrides, this method's mean error, and its root-mean-square error in a change, were: density 1% low and 5% (45 cases); Young's modulus 18% low and 21% (29 cases); index 1% high and 3% (34 cases); dielectric constant κ 3% low and 37% (76 cases); Tauc gap 13% low and 23% (31 cases, and 1 with no value). Over amorphous materials of all sorts, they were 1% high and 2% for 50 bond lengths, and 1% high and 13% for 53 coordination numbers. No formation energy or thermal conductivity was compared.", "properties": {"density": {"bar": "met", "least_change_taken_as_resolved": "12%"}, "Young's modulus": {"bar": "missed, with an error in a change of 21% (23% among films), against a bar of 11% and 64% for predicting no change", "least_change_taken_as_resolved": "26%"}, "refractive index": {"bar": "missed, with an error in a change of 4.1% among films, against a bar of 3.5% and 19% for predicting no change", "least_change_taken_as_resolved": "7%"}, "dielectric constant κ": {"bar": "missed, with an error in a change of 37% (45% among films), against a bar of 15% and 90% for predicting no change", "least_change_taken_as_resolved": "45%"}, "Tauc gap": {"bar": "missed, with an error in a change of 23%, against a bar of 9% and 39% for predicting no change", "least_change_taken_as_resolved": "26%"}, "mean bond length": {"bar": "missed, with an error in a change of 2.7% among films, against a bar of 2% and 22% for predicting no change", "least_change_taken_as_resolved": "4%"}, "mean coordination number": {"bar": "missed, with an error in a change of 13% (15% among films), against a bar of 10% and 69% for predicting no change", "least_change_taken_as_resolved": "17%"}}}, "atoms_in_the_cell": {"Mg": 15, "N": 34, "O": 20, "Si": 28}, "density_g_per_cm3": 2.832, "youngs_modulus_gpa": 158.027, "mean_coordination": 4.163, "mean_bond_length_angstrom": 1.857, "formation_energy_ev_per_atom": -1.729, "static_dielectric_constant": 7.988, "refractive_index": 1.853, "tauc_gap_ev": 4.755, "bulk_modulus_gpa": 116.628, "shear_modulus_gpa": 62.012, "electronic_dielectric_constant": 3.348, "hse06_gap_between_levels_at_gamma_ev": 4.377, "failures": [], "structure_from_the_learned_potential": {"cubic_cell_side_angstrom": 10.478, "positions_angstrom": {"Mg": [[10.371, 1.014, 10.434], [6.698, 7.755, 0.287], [6.29, 8.187, 6.624], [9.341, 5.37, 6.857], [5.05, 9.014, 2.381], [9.037, 1.056, 5.861], [0.131, 10.122, 3.106], [5.587, 1.308, 1.644], [8.8, 9.025, 8.996], [5.455, 1.572, 5.229], [2.162, 9.351, 5.015], [4.795, 4.906, 5.346], [4.101, 3.436, 2.581], [2.493, 2.13, 5.558], [7.928, 2.672, 9.023]], "N": [[2.183, 3.527, 3.301], [8.561, 4.642, 0.266], [7.016, 2.306, 0.428], [5.854, 4.863, 1.255], [8.786, 7.535, 0.033], [7.851, 8.583, 4.527], [6.92, 6.571, 9.158], [1.901, 0.794, 3.754], [7.082, 9.844, 10.008], [3.87, 0.126, 1.566], [4.634, 1.763, 3.448], [3.335, 6.398, 0.502], [9.725, 6.926, 5.627], [0.704, 1.644, 6.716], [10.161, 9.775, 6.004], [9.544, 9.627, 1.334], [4.158, 5.429, 3.399], [7.309, 4.365, 7.798], [5.262, 9.524, 7.635], [7.895, 3.325, 2.757], [5.27, 6.345, 6.799], [1.374, 5.814, 4.489], [10.036, 2.853, 9.086], [6.249, 3.434, 5.265], [3.678, 3.511, 0.549], [6.32, 7.447, 2.32], [4.103, 0.443, 9.295], [1.129, 4.464, 0.215], [9.382, 7.035, 2.825], [8.267, 1.494, 0.844], [6.81, 10.21, 2.355], [0.034, 2.002, 2.051], [6.986, 5.684, 3.879], [4.594, 5.162, 8.898]], "O": [[1.899, 1.468, 0.105], [10.423, 10.265, 8.728], [8.903, 0.775, 3.678], [0.917, 8.418, 3.833], [2.286, 9.915, 7.101], [3.032, 4.008, 5.81], [7.888, 1.945, 7.159], [8.654, 3.892, 5.429], [2.454, 6.178, 6.976], [2.353, 9.166, 10.449], [8.146, 8.432, 7.247], [3.897, 9.548, 3.996], [3.366, 7.658, 8.587], [2.17, 3.095, 8.594], [0.603, 4.308, 6.831], [0.799, 7.192, 0.976], [3.984, 1.229, 6.472], [6.99, 0.45, 5.199], [9.737, 5.601, 8.855], [4.9, 8.559, 10.419]], "Si": [[8.396, 6.106, 9.76], [7.501, 10.176, 3.901], [8.909, 1.975, 2.42], [3.378, 7.915, 10.162], [3.565, 0.502, 3.207], [4.406, 4.971, 0.108], [7.477, 4.098, 4.233], [10.079, 4.317, 9.947], [2.383, 5.227, 3.22], [1.764, 5.873, 1.112], [9.073, 8.448, 5.914], [3.874, 0.051, 7.577], [3.041, 0.21, 0.131], [7.306, 3.882, 1.161], [7.733, 7.211, 3.397], [3.851, 6.325, 7.801], [0.638, 10.474, 7.248], [7.907, 10.241, 1.005], [1.344, 2.207, 2.985], [5.504, 9.798, 9.296], [7.392, 3.336, 6.51], [9.792, 7.857, 1.313], [2.254, 3.148, 10.234], [1.831, 5.068, 5.991], [0.122, 7.013, 4.18], [0.72, 2.906, 7.815], [5.658, 5.899, 2.697], [6.131, 5.535, 8.13]]}}, "structure_relaxed_by_dft": {"cubic_cell_side_angstrom": 10.452, "positions_angstrom": {"Mg": [[10.339, 1.021, 10.394], [6.679, 7.748, 0.285], [6.272, 8.183, 6.584], [9.3, 5.357, 6.848], [5.029, 8.984, 2.38], [9.013, 1.053, 5.838], [0.134, 10.085, 3.131], [5.565, 1.299, 1.639], [8.779, 8.999, 8.959], [5.44, 1.558, 5.234], [2.17, 9.303, 5.014], [4.777, 4.891, 5.338], [4.099, 3.428, 2.572], [2.494, 2.139, 5.511], [7.897, 2.634, 9.007]], "N": [[2.186, 3.512, 3.298], [8.545, 4.64, 0.282], [6.987, 2.296, 0.433], [5.837, 4.845, 1.251], [8.763, 7.529, 0.042], [7.832, 8.563, 4.507], [6.899, 6.558, 9.139], [1.885, 0.78, 3.739], [7.071, 9.818, 9.98], [3.855, 0.104, 1.573], [4.618, 1.759, 3.453], [3.331, 6.385, 0.504], [9.691, 6.902, 5.61], [0.701, 1.64, 6.682], [10.141, 9.745, 5.967], [9.536, 9.609, 1.35], [4.148, 5.421, 3.393], [7.3, 4.36, 7.776], [5.252, 9.518, 7.598], [7.873, 3.315, 2.756], [5.254, 6.339, 6.77], [1.359, 5.778, 4.482], [10.006, 2.841, 9.066], [6.23, 3.429, 5.259], [3.676, 3.499, 0.546], [6.312, 7.428, 2.309], [4.095, 0.451, 9.277], [1.135, 4.456, 0.209], [9.365, 7.009, 2.813], [8.252, 1.494, 0.835], [6.793, 10.185, 2.341], [0.034, 2.029, 2.031], [6.976, 5.666, 3.87], [4.577, 5.15, 8.865]], "O": [[1.89, 1.463, 0.117], [10.384, 10.249, 8.699], [8.886, 0.779, 3.667], [0.932, 8.377, 3.821], [2.279, 9.889, 7.085], [3.027, 4.005, 5.806], [7.869, 1.923, 7.152], [8.645, 3.866, 5.418], [2.429, 6.173, 6.962], [2.334, 9.152, 10.412], [8.116, 8.414, 7.226], [3.899, 9.513, 4.01], [3.355, 7.646, 8.56], [2.167, 3.072, 8.569], [0.583, 4.295, 6.825], [0.805, 7.172, 0.966], [3.96, 1.248, 6.458], [6.98, 0.452, 5.19], [9.712, 5.595, 8.835], [4.89, 8.544, 10.381]], "Si": [[8.374, 6.1, 9.745], [7.477, 10.151, 3.884], [8.891, 1.976, 2.413], [3.362, 7.9, 10.134], [3.553, 0.493, 3.212], [4.398, 4.959, 0.104], [7.458, 4.083, 4.229], [10.05, 4.305, 9.925], [2.383, 5.213, 3.223], [1.764, 5.855, 1.107], [9.047, 8.426, 5.897], [3.864, 0.066, 7.559], [3.036, 0.21, 0.138], [7.285, 3.869, 1.162], [7.718, 7.19, 3.388], [3.835, 6.314, 7.772], [0.632, 10.447, 7.217], [7.9, 10.213, 1.0], [1.341, 2.2, 2.97], [5.498, 9.78, 9.262], [7.374, 3.317, 6.501], [9.78, 7.844, 1.31], [2.254, 3.136, 10.207], [1.811, 5.052, 5.986], [0.12, 6.98, 4.166], [0.714, 2.89, 7.794], [5.646, 5.883, 2.688], [6.114, 5.527, 8.103]]}}, "run_times": ["melt and quench on the learned potential PET-MAD-S 1.6, 6 runs (97 to 103 atoms): 5,450 to 7,848 s each on 4 vCPUs (AMD EPYC).", "r²SCAN+rVV10 relaxation in VASP, 6 runs (97 to 103 atoms): 172 to 270 s each on 16 vCPUs (AMD EPYC, Intel Xeon).", "r²SCAN response to a field in VASP, 4 runs (97 to 103 atoms): 498 to 594 s each on 16 vCPUs (AMD EPYC, Intel Xeon).", "r²SCAN+rVV10 force constants in VASP, 4 runs (97 to 103 atoms): 315 to 1,181 s each on 16 vCPUs (AMD EPYC, Intel Xeon).", "r²SCAN+rVV10 elastic constants in VASP, 6 runs (97 to 103 atoms): 499 to 957 s each on 16 vCPUs (AMD EPYC, Intel Xeon).", "HSE06 levels in VASP, 4 runs (97 to 103 atoms): 77 to 120 s each on 16 vCPUs (Intel Xeon).", "r²SCAN optical spectrum in VASP, 4 runs (97 to 103 atoms): 317 to 397 s each on 16 vCPUs (AMD EPYC, Intel Xeon)."]}